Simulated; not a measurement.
{"material": "amorphous Al₀.₉P₀.₁O₁.₆ on Ge", "family": "amorphous insulators on silicon, germanium and other cubic channels", "design": {"channel": "Ge", "host": "Al", "guest": "P", "share": 0.1, "nitrogen": 0}, "what": "one periodic stack of amorphous Al₀.₉P₀.₁O₁.₆ and Ge(001), with two interfaces", "formula": "Al52Ge88O109P6", "method": "A stack is periodic, with two abrupt interfaces on Ge(001), and has no native oxide, interlayer, hydrogen or fixed charge. The insulator has just enough extra anions to take the electrons of the faces' cut bonds. The insulator was melted and quenched between the faces by the learned potential PET-MAD, with every mass set to 25 u, under restraints that keep the channel whole, its back bonds free of anions, the anions apart and the film unpolarised. Then r²SCAN relaxed it for up to about eight steps at one k-point, with the channel's inner planes held, and lined up the two sides by the potentials at their atoms. The insulator's edges are medians over 6 cells of the glass alone, which PET-MAD quenched and r²SCAN relaxed. They are from PBE0 with 1/ε∞ of exact exchange, in one snapshot of PET-MAD's zero-point and 300 K vibrations. The channel's edges are HSE06's at r²SCAN's lattice, with the valence edge raised as spin–orbit coupling raises r²SCAN's. The code is our DFT code, but for the channel's lattice and spin–orbit shift and the glass's ε∞, which are VASP's.", "check_against_measurements": {"summary": "This method failed its check, against internal photoemission from one group on 12 channels and photoemission from seven groups on silicon. Between channels, a change in the insulator's conduction edge over the channel's valence edge was 0.68 eV off (root mean square), where 0.5 was allowed and predicting no change gives 0.70. A change of insulator was 0.69 eV off for electrons, against 0.64, and 0.87 for holes, against 0.92. Without silica, both were about twice as far off as predicting no change. Against internal photoemission, the conduction edges of insulators other than silica lay 0.5 eV too low on silicon, on average, and 0.5 eV too high on germanium. Barriers for holes were 0.7 eV too high on average, and Al₂O₃'s and HfO₂'s on silicon 0.9 to 2.3 eV too high. Nine of the alloy channels weren't compared, SiGe among them. The channel's gap, which the barrier for electrons subtracts, is unchecked, as are the density, the permittivity and the bonds.", "properties": {}}, "caveats": ["The potential feels no long-range field, and it sets where the ions near the interface end up, and so the interface's dipole. Melting eight pairs again in r²SCAN moved their mean barriers by up to 0.7 eV, and the standard errors leave that out.", "A stack has a gap if r²SCAN gives it over 0.3 eV at its one k-point. The others are averaged in, and the mean is unsound if they are the majority.", "By our own rule, a cell is partly crystallised if its cations' strongest Bragg peak is over half a perfect crystal's. Glassy ones have 0.15 to 0.4 of it, and some lie between.", "The hybrid's gaps of these glasses can miss those of real films by about 2 eV either way. Silica's is 9.9 eV against a measured 8.9 (Afanas'ev and Stesmans, 2000)."], "against_photoemission": "This very pair wasn't compared. In the check's Al₂O₃ on Ge, the insulator's conduction edge over the channel's valence edge is 0.58 eV above one group's measured value, and the barrier for holes is 0.48 eV above what follows from that group's gap of the insulator. This design may miss by another amount.", "this_stack": {"electron_barrier_ev": 3.246, "hole_barrier_ev": 3.717, "r2scan_gap_at_one_k_point_ev": 0.594}, "mean_of_all_stacks": {"electron_barrier_ev": 2.834, "hole_barrier_ev": 4.129, "percent_with_a_gap": 90.0}, "partly_crystallised": false, "strongest_bragg_peak_of_the_cations": 0.189, "mean_atom_of_the_channel_faces": {"bonds_to_insulator_anions": 2.062, "bonds_to_insulator_cations": 0.0, "bonds_along_the_face": 0.0, "share_with_under_four_bonds": 0.062}, "largest_force_left_ev_angstrom": 0.799, "quench_ps": 14.1, "structure_from_learned_potential": {"lattice_angstrom": [[11.361, 0.0, 0.0], [0.0, 11.361, 0.0], [0.0, 0.0, 32.753]], "sites_fractional": [["Ge", 0.9928, 0.9882, 0.4242], ["Ge", 0.2689, 0.2436, 0.433], ["Ge", 0.0003, 0.4935, 0.4247], ["Ge", 0.217, 0.7153, 0.4341], ["Ge", 0.4921, 0.0119, 0.4369], ["Ge", 0.7071, 0.2249, 0.4557], ["Ge", 0.518, 0.5399, 0.4376], ["Ge", 0.7532, 0.7685, 0.4338], ["Ge", 0.1376, 0.368, 0.3886], ["Ge", 0.3856, 0.1289, 0.3863], ["Ge", 0.1303, 0.8674, 0.3877], ["Ge", 0.3735, 0.6248, 0.3904], ["Ge", 0.6274, 0.3754, 0.3983], ["Ge", 0.8609, 0.1413, 0.3951], ["Ge", 0.6177, 0.8837, 0.3916], ["Ge", 0.8668, 0.6278, 0.3894], ["Ge", 0.9986, 0.2476, 0.3486], ["Ge", 0.2546, 0.0005, 0.3471], ["Ge", 0.998, 0.7482, 0.3463], ["Ge", 0.2529, 0.5001, 0.3464], ["Ge", 0.5085, 0.2596, 0.3475], ["Ge", 0.7511, 0.0049, 0.3488], ["Ge", 0.4985, 0.7534, 0.348], ["Ge", 0.7442, 0.4958, 0.3489], ["Ge", 0.125, 0.125, 0.3035], ["Ge", 0.375, 0.375, 0.3035], ["Ge", 0.125, 0.625, 0.3035], ["Ge", 0.375, 0.875, 0.3035], ["Ge", 0.625, 0.125, 0.3035], ["Ge", 0.875, 0.375, 0.3035], ["Ge", 0.625, 0.625, 0.3035], ["Ge", 0.875, 0.875, 0.3035], ["Ge", 0.0, 0.0, 0.2601], ["Ge", 0.25, 0.25, 0.2601], ["Ge", 0.0, 0.5, 0.2601], ["Ge", 0.25, 0.75, 0.2601], ["Ge", 0.5, 0.0, 0.2601], ["Ge", 0.75, 0.25, 0.2601], ["Ge", 0.5, 0.5, 0.2601], ["Ge", 0.75, 0.75, 0.2601], ["Ge", 0.125, 0.375, 0.2168], ["Ge", 0.375, 0.125, 0.2168], ["Ge", 0.125, 0.875, 0.2168], ["Ge", 0.375, 0.625, 0.2168], ["Ge", 0.625, 0.375, 0.2168], ["Ge", 0.875, 0.125, 0.2168], ["Ge", 0.625, 0.875, 0.2168], ["Ge", 0.875, 0.625, 0.2168], ["Ge", 0.0, 0.25, 0.1734], ["Ge", 0.25, 0.0, 0.1734], ["Ge", 0.0, 0.75, 0.1734], ["Ge", 0.25, 0.5, 0.1734], ["Ge", 0.5, 0.25, 0.1734], ["Ge", 0.75, 0.0, 0.1734], ["Ge", 0.5, 0.75, 0.1734], ["Ge", 0.75, 0.5, 0.1734], ["Ge", 0.125, 0.125, 0.1301], ["Ge", 0.375, 0.375, 0.1301], ["Ge", 0.125, 0.625, 0.1301], ["Ge", 0.375, 0.875, 0.1301], ["Ge", 0.625, 0.125, 0.1301], ["Ge", 0.875, 0.375, 0.1301], ["Ge", 0.625, 0.625, 0.1301], ["Ge", 0.875, 0.875, 0.1301], ["Ge", 0.0015, 0.0037, 0.0846], ["Ge", 0.253, 0.2522, 0.0842], ["Ge", 0.0043, 0.4993, 0.0878], ["Ge", 0.2477, 0.7572, 0.0883], ["Ge", 0.5028, 0.0021, 0.0876], ["Ge", 0.7519, 0.2514, 0.086], ["Ge", 0.5034, 0.5, 0.085], ["Ge", 0.7535, 0.75, 0.0843], ["Ge", 0.1368, 0.3934, 0.0424], ["Ge", 0.3883, 0.1295, 0.0429], ["Ge", 0.1335, 0.8836, 0.0422], ["Ge", 0.376, 0.6373, 0.0472], ["Ge", 0.6341, 0.3768, 0.0406], ["Ge", 0.8932, 0.1447, 0.0415], ["Ge", 0.639, 0.8949, 0.0433], ["Ge", 0.8923, 0.627, 0.0434], ["Ge", 0.0281, 0.2683, 0.9956], ["Ge", 0.2854, 0.9865, 0.9996], ["Ge", 0.0214, 0.7488, 0.9997], ["Ge", 0.2341, 0.5497, 0.0005], ["Ge", 0.5147, 0.2457, 0.9961], ["Ge", 0.7442, 0.0492, 0.9997], ["Ge", 0.491, 0.7796, 0.008], ["Ge", 0.8011, 0.4713, 0.0016], ["O", 0.9582, 0.4443, 0.7134], ["O", 0.0523, 0.4646, 0.9028], ["O", 0.1647, 0.625, 0.549], ["O", 0.4747, 0.291, 0.6784], ["O", 0.0287, 0.9899, 0.4776], ["O", 0.4053, 0.8415, 0.6986], ["O", 0.8861, 0.2419, 0.7475], ["O", 0.4916, 0.7806, 0.5216], ["O", 0.6444, 0.7922, 0.8237], ["O", 0.6762, 0.5097, 0.5981], ["O", 0.1077, 0.2602, 0.5013], ["Al", 0.9279, 0.3913, 0.9145], ["Al", 0.2442, 0.3297, 0.7933], ["O", 0.2658, 0.3207, 0.9036], ["O", 0.7066, 0.6251, 0.5361], ["Al", 0.4187, 0.977, 0.9187], ["Al", 0.3088, 0.1144, 0.7518], ["Al", 0.0447, 0.453, 0.7595], ["Al", 0.4099, 0.1133, 0.836], ["Al", 0.2013, 0.268, 0.5455], ["Al", 0.9398, 0.2762, 0.7973], ["O", 0.0155, 0.6112, 0.7581], ["Al", 0.7933, 0.2103, 0.624], ["O", 0.9338, 0.0304, 0.8903], ["O", 0.0956, 0.6052, 0.4546], ["Al", 0.7772, 0.7632, 0.6529], ["O", 0.2391, 0.0528, 0.7047], ["Al", 0.8969, 0.9073, 0.9227], ["O", 0.0241, 0.473, 0.5266], ["Al", 0.6462, 0.3775, 0.8939], ["Al", 0.9822, 0.6329, 0.6217], ["O", 0.2988, 0.1761, 0.8051], ["O", 0.3801, 0.1, 0.8876], ["Al", 0.6129, 0.6318, 0.8438], ["O", 0.5417, 0.4541, 0.9236], ["O", 0.3878, 0.8725, 0.9821], ["Al", 0.1852, 0.4415, 0.8797], ["O", 0.6999, 0.2334, 0.7107], ["Al", 0.6019, 0.5121, 0.7257], ["O", 0.7948, 0.4303, 0.8879], ["O", 0.081, 0.8646, 0.8169], ["Al", 0.2262, 0.3671, 0.7034], ["O", 0.9428, 0.2425, 0.902], ["O", 0.9148, 0.4501, 0.8003], ["O", 0.4271, 0.2772, 0.9545], ["O", 0.0714, 0.5021, 0.6208], ["O", 0.9222, 0.3997, 0.4578], ["O", 0.6751, 0.2673, 0.6011], ["O", 0.4769, 0.1182, 0.7432], ["O", 0.3483, 0.296, 0.4742], ["Al", 0.622, 0.7205, 0.5066], ["P", 0.4442, 0.4117, 0.6595], ["O", 0.0059, 0.7655, 0.5181], ["O", 0.8157, 0.6871, 0.7541], ["P", 0.9984, 0.1408, 0.8776], ["O", 0.3801, 0.4271, 0.8031], ["O", 0.656, 0.753, 0.6814], ["O", 0.8518, 0.9923, 0.5306], ["Al", 0.3262, 0.5638, 0.828], ["P", 0.8759, 0.0082, 0.6759], ["O", 0.0534, 0.7594, 0.6063], ["O", 0.7806, 0.2837, 0.8202], ["O", 0.1759, 0.7793, 0.7229], ["O", 0.5294, 0.37, 0.5354], ["O", 0.2353, 0.8828, 0.5506], ["Al", 0.6801, 0.7504, 0.7699], ["O", 0.0857, 0.312, 0.7777], ["O", 0.7557, 0.8495, 0.9034], ["O", 0.5697, 0.9816, 0.9376], ["O", 0.4632, 0.6614, 0.8303], ["O", 0.5733, 0.6525, 0.7473], ["O", 0.4788, 0.849, 0.8927], ["Al", 0.0386, 0.3492, 0.6347], ["O", 0.9966, 0.8236, 0.8896], ["Al", 0.5172, 0.3655, 0.8064], ["Al", 0.1316, 0.1034, 0.4948], ["O", 0.9999, 0.0588, 0.6721], ["O", 0.9774, 0.6775, 0.8358], ["Al", 0.6743, 0.087, 0.9187], ["Al", 0.3804, 0.4152, 0.9249], ["O", 0.8404, 0.0048, 0.7216], ["O", 0.7981, 0.0284, 0.9494], ["O", 0.2714, 0.4062, 0.5446], ["O", 0.4279, 0.5257, 0.4798], ["O", 0.8681, 0.8867, 0.6571], ["O", 0.9378, 0.8404, 0.9691], ["Al", 0.138, 0.476, 0.5691], ["P", 0.9163, 0.1011, 0.547], ["O", 0.3354, 0.5052, 0.9652], ["O", 0.1969, 0.0688, 0.6202], ["O", 0.2876, 0.0341, 0.9478], ["O", 0.6089, 0.441, 0.8433], ["Al", 0.6802, 0.1695, 0.8352], ["O", 0.8947, 0.21, 0.5191], ["O", 0.1316, 0.2026, 0.9649], ["O", 0.2488, 0.6757, 0.7937], ["Al", 0.7808, 0.4369, 0.8325], ["O", 0.7317, 0.7289, 0.6028], ["Al", 0.5486, 0.248, 0.7222], ["Al", 0.274, 0.8949, 0.7168], ["Al", 0.7794, 0.1324, 0.7427], ["O", 0.313, 0.4352, 0.6663], ["O", 0.7523, 0.8031, 0.4883], ["O", 0.9773, 0.1633, 0.8319], ["Al", 0.4512, 0.8251, 0.8406], ["O", 0.3229, 0.5222, 0.8826], ["Al", 0.0602, 0.6177, 0.5084], ["Al", 0.6082, 0.8196, 0.9202], ["O", 0.7392, 0.543, 0.9606], ["O", 0.7501, 0.5884, 0.82], ["O", 0.252, 0.1233, 0.5351], ["O", 0.6058, 0.8769, 0.7491], ["O", 0.6069, 0.1036, 0.4561], ["Al", 0.1693, 0.6478, 0.748], ["O", 0.568, 0.7235, 0.9639], ["O", 0.6944, 0.0368, 0.864], ["O", 0.7497, 0.4812, 0.7134], ["Al", 0.5592, 0.0092, 0.7715], ["O", 0.6268, 0.6667, 0.8952], ["Al", 0.8356, 0.3427, 0.7058], ["Al", 0.1458, 0.1128, 0.667], ["O", 0.3057, 0.855, 0.8457], ["Al", 0.9048, 0.8765, 0.497], ["Al", 0.1968, 0.0235, 0.572], ["O", 0.5296, 0.2192, 0.825], ["Al", 0.8758, 0.5847, 0.7145], ["O", 0.7834, 0.0871, 0.6559], ["O", 0.646, 0.164, 0.9779], ["O", 0.2877, 0.2742, 0.7399], ["O", 0.1854, 0.491, 0.7346], ["O", 0.9094, 0.3747, 0.9712], ["O", 0.6907, 0.0897, 0.784], ["O", 0.1301, 0.1299, 0.8848], ["Al", 0.3604, 0.8455, 0.5087], ["P", 0.9862, 0.8103, 0.8437], ["O", 0.184, 0.4519, 0.8259], ["Al", 0.8961, 0.618, 0.7964], ["O", 0.1319, 0.276, 0.6714], ["O", 0.8708, 0.8668, 0.8265], ["O", 0.6182, 0.6558, 0.4546], ["O", 0.8893, 0.3113, 0.6516], ["O", 0.4658, 0.41, 0.6142], ["Al", 0.6087, 0.587, 0.9394], ["Al", 0.2273, 0.8405, 0.8025], ["O", 0.89, 0.6524, 0.6659], ["Al", 0.7404, 0.8931, 0.8516], ["O", 0.1289, 0.6495, 0.9784], ["O", 0.515, 0.5073, 0.6817], ["O", 0.6576, 0.2266, 0.894], ["O", 0.3989, 0.9607, 0.4748], ["P", 0.7469, 0.6107, 0.5805], ["Al", 0.5918, 0.3812, 0.5832], ["Al", 0.1231, 0.7724, 0.5607], ["O", 0.1846, 0.1166, 0.4445], ["O", 0.2549, 0.7602, 0.4822], ["O", 0.0509, 0.0663, 0.547], ["O", 0.2867, 0.9517, 0.7679], ["Al", 0.5365, 0.7824, 0.7104], ["O", 0.564, 0.3787, 0.7547], ["O", 0.485, 0.9812, 0.8176], ["Al", 0.4012, 0.4016, 0.5106], ["O", 0.1028, 0.316, 0.5848], ["Al", 0.2398, 0.1725, 0.9206], ["Al", 0.9765, 0.3396, 0.5034], ["O", 0.8799, 0.5842, 0.5828], ["O", 0.8888, 0.1356, 0.5899], ["O", 0.8925, 0.8677, 0.44]]}, "structure_after_r2scan": {"lattice_angstrom": [[11.361, 0.0, 0.0], [0.0, 11.361, 0.0], [0.0, 0.0, 32.753]], "sites_fractional": [["Ge", 0.9877, 0.9836, 0.4248], ["Ge", 0.2567, 0.2356, 0.4289], ["Ge", 0.9951, 0.4874, 0.4234], ["Ge", 0.2125, 0.7071, 0.4346], ["Ge", 0.4785, 0.0078, 0.4407], ["Ge", 0.6385, 0.2394, 0.4843], ["Ge", 0.5139, 0.5297, 0.4375], ["Ge", 0.7517, 0.7636, 0.4327], ["Ge", 0.1311, 0.3656, 0.387], ["Ge", 0.384, 0.1237, 0.3866], ["Ge", 0.1276, 0.864, 0.3872], ["Ge", 0.3701, 0.6202, 0.3893], ["Ge", 0.6348, 0.3637, 0.3982], ["Ge", 0.8567, 0.1432, 0.3951], ["Ge", 0.6145, 0.8859, 0.3948], ["Ge", 0.8632, 0.6232, 0.3893], ["Ge", 0.9941, 0.2431, 0.3475], ["Ge", 0.253, 0.998, 0.3468], ["Ge", 0.995, 0.7447, 0.3463], ["Ge", 0.25, 0.4966, 0.3457], ["Ge", 0.5082, 0.2557, 0.3479], ["Ge", 0.7491, 0.0043, 0.3495], ["Ge", 0.499, 0.7541, 0.349], ["Ge", 0.7411, 0.4921, 0.3483], ["Ge", 0.125, 0.125, 0.3035], ["Ge", 0.375, 0.375, 0.3035], ["Ge", 0.125, 0.625, 0.3035], ["Ge", 0.375, 0.875, 0.3035], ["Ge", 0.625, 0.125, 0.3035], ["Ge", 0.875, 0.375, 0.3035], ["Ge", 0.625, 0.625, 0.3035], ["Ge", 0.875, 0.875, 0.3035], ["Ge", 0.0, 0.0, 0.2601], ["Ge", 0.25, 0.25, 0.2601], ["Ge", 0.0, 0.5, 0.2601], ["Ge", 0.25, 0.75, 0.2601], ["Ge", 0.5, 0.0, 0.2601], ["Ge", 0.75, 0.25, 0.2601], ["Ge", 0.5, 0.5, 0.2601], ["Ge", 0.75, 0.75, 0.2601], ["Ge", 0.125, 0.375, 0.2168], ["Ge", 0.375, 0.125, 0.2168], ["Ge", 0.125, 0.875, 0.2168], ["Ge", 0.375, 0.625, 0.2168], ["Ge", 0.625, 0.375, 0.2168], ["Ge", 0.875, 0.125, 0.2168], ["Ge", 0.625, 0.875, 0.2168], ["Ge", 0.875, 0.625, 0.2168], ["Ge", 0.0, 0.25, 0.1734], ["Ge", 0.25, 0.0, 0.1734], ["Ge", 0.0, 0.75, 0.1734], ["Ge", 0.25, 0.5, 0.1734], ["Ge", 0.5, 0.25, 0.1734], ["Ge", 0.75, 0.0, 0.1734], ["Ge", 0.5, 0.75, 0.1734], ["Ge", 0.75, 0.5, 0.1734], ["Ge", 0.125, 0.125, 0.1301], ["Ge", 0.375, 0.375, 0.1301], ["Ge", 0.125, 0.625, 0.1301], ["Ge", 0.375, 0.875, 0.1301], ["Ge", 0.625, 0.125, 0.1301], ["Ge", 0.875, 0.375, 0.1301], ["Ge", 0.625, 0.625, 0.1301], ["Ge", 0.875, 0.875, 0.1301], ["Ge", 0.0002, 0.0022, 0.0852], ["Ge", 0.2504, 0.2518, 0.0848], ["Ge", 0.0031, 0.4991, 0.0872], ["Ge", 0.2476, 0.7556, 0.0883], ["Ge", 0.5034, 0.9987, 0.0879], ["Ge", 0.7511, 0.2491, 0.0862], ["Ge", 0.5031, 0.4987, 0.0857], ["Ge", 0.7529, 0.7476, 0.0846], ["Ge", 0.1297, 0.3861, 0.0411], ["Ge", 0.3823, 0.1234, 0.0444], ["Ge", 0.1244, 0.8755, 0.042], ["Ge", 0.3718, 0.6297, 0.047], ["Ge", 0.6285, 0.3704, 0.0408], ["Ge", 0.8835, 0.1349, 0.0409], ["Ge", 0.6326, 0.8839, 0.0423], ["Ge", 0.8852, 0.6212, 0.0418], ["Ge", 0.0108, 0.2612, 0.9963], ["Ge", 0.2792, 0.9774, 0.0026], ["Ge", 0.0157, 0.7401, 0.9981], ["Ge", 0.2304, 0.5417, 0.0005], ["Ge", 0.5109, 0.2338, 0.9982], ["Ge", 0.7357, 0.0354, 0.9993], ["Ge", 0.4848, 0.7688, 0.0067], ["Ge", 0.7895, 0.4656, 0.0003], ["O", 0.916, 0.4261, 0.7108], ["O", 0.0376, 0.4502, 0.9057], ["O", 0.1607, 0.606, 0.5512], ["O", 0.4575, 0.2529, 0.673], ["O", 0.0315, 0.9721, 0.4774], ["O", 0.3743, 0.8036, 0.6917], ["O", 0.8585, 0.212, 0.7445], ["O", 0.4886, 0.7734, 0.5195], ["O", 0.6478, 0.766, 0.8171], ["O", 0.6606, 0.4755, 0.5915], ["O", 0.1055, 0.244, 0.5006], ["Al", 0.9083, 0.3792, 0.9125], ["Al", 0.2126, 0.2915, 0.7927], ["O", 0.249, 0.3012, 0.9111], ["O", 0.6843, 0.5927, 0.5297], ["Al", 0.4013, 0.9615, 0.9203], ["Al", 0.2867, 0.0841, 0.7493], ["Al", 0.0155, 0.4256, 0.7524], ["Al", 0.3823, 0.08, 0.8343], ["Al", 0.1954, 0.2493, 0.5453], ["Al", 0.9167, 0.2513, 0.7941], ["O", 0.0068, 0.5768, 0.7648], ["Al", 0.7764, 0.1816, 0.6197], ["O", 0.9109, 0.02, 0.8897], ["O", 0.0937, 0.5944, 0.4538], ["Al", 0.7441, 0.7351, 0.646], ["O", 0.2091, 0.0208, 0.7034], ["Al", 0.8836, 0.8876, 0.9181], ["O", 0.0253, 0.4564, 0.5251], ["Al", 0.6247, 0.3517, 0.8922], ["Al", 0.9566, 0.6065, 0.6177], ["O", 0.2718, 0.1408, 0.8026], ["O", 0.3571, 0.0738, 0.8863], ["Al", 0.6027, 0.6254, 0.8403], ["O", 0.5284, 0.4398, 0.9213], ["O", 0.3793, 0.8643, 0.9831], ["Al", 0.1668, 0.4099, 0.8816], ["O", 0.6738, 0.1978, 0.7076], ["Al", 0.5616, 0.4758, 0.7219], ["O", 0.773, 0.4071, 0.8847], ["O", 0.0556, 0.8152, 0.8066], ["Al", 0.2018, 0.3315, 0.7004], ["O", 0.9287, 0.23, 0.902], ["O", 0.8845, 0.4169, 0.7974], ["O", 0.4242, 0.2684, 0.9572], ["O", 0.0458, 0.4767, 0.619], ["O", 0.9211, 0.3905, 0.4565], ["O", 0.6606, 0.2314, 0.5934], ["O", 0.4524, 0.0842, 0.7402], ["O", 0.3394, 0.2871, 0.4701], ["Al", 0.6155, 0.7077, 0.5036], ["P", 0.4178, 0.37, 0.6539], ["O", 0.0046, 0.7476, 0.5182], ["O", 0.7917, 0.6476, 0.7474], ["P", 0.9805, 0.1275, 0.8772], ["O", 0.353, 0.4008, 0.8021], ["O", 0.627, 0.7216, 0.6764], ["O", 0.8489, 0.9774, 0.5284], ["Al", 0.3237, 0.5398, 0.8285], ["P", 0.848, 0.9766, 0.6713], ["O", 0.0345, 0.7327, 0.6065], ["O", 0.7567, 0.2482, 0.8172], ["O", 0.1669, 0.7532, 0.7348], ["O", 0.5266, 0.3246, 0.5273], ["O", 0.2262, 0.8629, 0.5518], ["Al", 0.657, 0.7177, 0.7636], ["O", 0.0593, 0.2863, 0.7694], ["O", 0.7397, 0.8326, 0.8991], ["O", 0.5545, 0.9619, 0.9356], ["O", 0.4499, 0.6463, 0.8302], ["O", 0.5452, 0.62, 0.742], ["O", 0.4491, 0.8292, 0.893], ["Al", 0.0167, 0.3219, 0.6319], ["O", 0.9824, 0.8129, 0.8821], ["Al", 0.4873, 0.3316, 0.8042], ["Al", 0.1318, 0.0882, 0.4929], ["O", 0.9738, 0.0227, 0.6681], ["O", 0.9075, 0.6701, 0.8333], ["Al", 0.6607, 0.0634, 0.9164], ["Al", 0.3682, 0.3982, 0.9264], ["O", 0.8106, 0.9744, 0.7166], ["O", 0.781, 0.0054, 0.9488], ["O", 0.2694, 0.3858, 0.5443], ["O", 0.4359, 0.5107, 0.4827], ["O", 0.8376, 0.8548, 0.6527], ["O", 0.9363, 0.8245, 0.964], ["Al", 0.1299, 0.4561, 0.5695], ["P", 0.9132, 0.0867, 0.5443], ["O", 0.3308, 0.499, 0.9645], ["O", 0.1799, 0.0464, 0.6195], ["O", 0.2767, 0.0258, 0.9509], ["O", 0.5842, 0.3962, 0.8409], ["Al", 0.652, 0.1408, 0.8322], ["O", 0.891, 0.1952, 0.5162], ["O", 0.1089, 0.1813, 0.9674], ["O", 0.2377, 0.6278, 0.7942], ["Al", 0.7491, 0.4023, 0.8286], ["O", 0.7, 0.6979, 0.5961], ["Al", 0.5227, 0.2123, 0.719], ["Al", 0.2553, 0.8674, 0.715], ["Al", 0.7532, 0.0997, 0.7406], ["O", 0.2842, 0.3799, 0.6576], ["O", 0.7525, 0.784, 0.4885], ["O", 0.9668, 0.1515, 0.8314], ["Al", 0.4115, 0.8042, 0.8419], ["O", 0.3047, 0.4939, 0.8806], ["Al", 0.0647, 0.6019, 0.5079], ["Al", 0.5898, 0.8049, 0.9168], ["O", 0.7276, 0.533, 0.9584], ["O", 0.7152, 0.5503, 0.8129], ["O", 0.2489, 0.1055, 0.5345], ["O", 0.574, 0.8425, 0.7448], ["O", 0.5679, 0.1096, 0.4693], ["Al", 0.1529, 0.6072, 0.7502], ["O", 0.5551, 0.7098, 0.9617], ["O", 0.67, 0.0127, 0.8618], ["O", 0.705, 0.4426, 0.7049], ["Al", 0.5301, 0.9732, 0.7695], ["O", 0.6113, 0.6533, 0.8921], ["Al", 0.8036, 0.3094, 0.7026], ["Al", 0.1176, 0.0822, 0.6654], ["O", 0.2664, 0.8223, 0.8399], ["Al", 0.9052, 0.8593, 0.4965], ["Al", 0.1891, 0.006, 0.5709], ["O", 0.5007, 0.1842, 0.8219], ["Al", 0.8198, 0.5505, 0.705], ["O", 0.7596, 0.0559, 0.6494], ["O", 0.6341, 0.1458, 0.9793], ["O", 0.2671, 0.2438, 0.7375], ["O", 0.1577, 0.4627, 0.7263], ["O", 0.8918, 0.3636, 0.9708], ["O", 0.6629, 0.0539, 0.7813], ["O", 0.1109, 0.1099, 0.8863], ["Al", 0.3516, 0.8294, 0.5089], ["P", 0.9576, 0.7955, 0.8368], ["O", 0.1502, 0.3784, 0.8311], ["Al", 0.8699, 0.5827, 0.7923], ["O", 0.0991, 0.2441, 0.6703], ["O", 0.8593, 0.8811, 0.822], ["O", 0.6097, 0.6497, 0.4515], ["O", 0.8648, 0.2843, 0.6487], ["O", 0.4509, 0.3733, 0.609], ["Al", 0.5962, 0.5726, 0.9364], ["Al", 0.2042, 0.8013, 0.7931], ["O", 0.8522, 0.6211, 0.6586], ["Al", 0.7256, 0.876, 0.8464], ["O", 0.1269, 0.6428, 0.9789], ["O", 0.4717, 0.4722, 0.6784], ["O", 0.6355, 0.2014, 0.8932], ["O", 0.3741, 0.9444, 0.4731], ["P", 0.7256, 0.5811, 0.5739], ["Al", 0.5776, 0.3471, 0.579], ["Al", 0.1142, 0.752, 0.563], ["O", 0.1723, 0.1088, 0.4416], ["O", 0.2505, 0.7348, 0.4844], ["O", 0.047, 0.053, 0.5455], ["O", 0.2816, 0.9241, 0.7648], ["Al", 0.5067, 0.7495, 0.7056], ["O", 0.5306, 0.3433, 0.7515], ["O", 0.4614, 0.9467, 0.8173], ["Al", 0.3902, 0.383, 0.5079], ["O", 0.0961, 0.296, 0.5838], ["Al", 0.2141, 0.1534, 0.9233], ["Al", 0.9755, 0.325, 0.5008], ["O", 0.8594, 0.5627, 0.5766], ["O", 0.8843, 0.1213, 0.5872], ["O", 0.8878, 0.8621, 0.4401]]}, "definitions": "The barrier for holes is the channel's valence edge less the insulator's, and that for electrons is the insulator's conduction edge less the channel's. By our own rule, the glass's valence edge passes over one filled level for every 20 anions, which in oxides usually puts it 0.2 to 0.7 eV under the highest, and with nitrogen can put it further. Its conduction edge passes over up to as many empty levels that are spread over fewer than ten atoms.", "run_times": ["r²SCAN and HSE06 on the channel's crystal in our DFT code (8 atoms): 44 s on 16 vCPUs (Intel Xeon).", "melt, quench and vibrations of the glass with PET-MAD, 6 runs (125 atoms): 2,635 to 2,903 s each on 4 vCPUs (AMD EPYC).", "r²SCAN relaxation of the glass in our DFT code, 6 runs (125 atoms): 137 to 441 s each on 16 vCPUs (AMD EPYC, Intel Xeon).", "levels of the glass in our DFT code, once with HSE06 and twice with dielectric-dependent PBE0, 6 runs (125 atoms): 183 to 365 s each on 16 vCPUs (AMD EPYC, Intel Xeon).", "melt and quench of the insulator on the channel with PET-MAD, 10 runs (255 atoms): 787 to 2,068 s each on 16 vCPUs (AMD EPYC, Intel Xeon).", "r²SCAN relaxation of the stack in our DFT code, 10 runs (255 atoms): 232 to 495 s each on 16 vCPUs (AMD EPYC, Intel Xeon)."]}